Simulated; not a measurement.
{"formula": "Na2SeO3", "space_group": "P2_1/c", "property": "band gap", "method": {"name": "HSE06, without phonons or spin–orbit coupling, but for the values that name the coupling", "program": "dft"}, "notes": ["HSE06's band edges were sought on its k-mesh, at points where the ground state's bands lie at or near their edges, and where its own levels pointed to a narrower gap. So a place that symmetry doesn't fix is usually taken from those bands, and is only rough.", "Coordinates of k are in the reciprocal axes of the conventional cell."], "structure": {"cell": {"a": 4.865, "b": 9.942, "c": 6.816, "beta": 91.17}, "sites": [["Na", "4e", 0.2395, 0.087, 0.1497], ["Na", "4e", 0.2576, 0.7468, 0.0884], ["Se", "4e", 0.2761, 0.0836, 0.6872], ["O", "4e", 0.2181, 0.21, 0.8526], ["O", "4e", 0.2531, 0.558, 0.3302], ["O", "4e", 0.3779, 0.5995, 0.837]], "relaxed_in": "r²SCAN", "starting_structure": "a measured one from the Crystallography Open Database"}, "values": {"band_gap_eV": 5.71, "gap_type": "indirect", "valence_top_at": "near k = (0.49, 0, 0.25)", "conduction_bottom_at": "zone-boundary point k = (0.5, 0, 0)", "least_direct_gap_eV": 5.76, "least_direct_gap_at": "near k = (0.49, 0, 0.17)", "band_gap_with_spin_orbit_eV": 5.69}, "ground_state": {"method": "r²SCAN", "program": "dft", "energy_above_hull_meV_per_atom": 0, "band_gap_eV": 4.76, "magnetic_order": "none"}, "notes_on_the_results": {"notes": ["At their nearest, the two edges' k-points lie 0.23 Å⁻¹ apart.", "The gap with spin–orbit coupling is HSE06's, less the 0.02 eV that the coupling takes from the gap in r²SCAN on this structure."], "on_the_method": {"known_error": "In our tests on crystals other than halides to which it gave 4 to 6 eV, HSE06 missed 14 measured band gaps by 0.4 eV on average, nearly always too narrow, and 28 edges of absorption by as much, either way."}}, "run_times": {"this_property": ["HSE06 single point with band energies (24 atoms, 16 k-points, bands at 6 k-points): 28 s on 16 vCPUs (AMD EPYC).", "r²SCAN+SOC single point with band energies (24 atoms, 36 k-points, with a search for the band edges over many further k-points): 21 s on 16 vCPUs (AMD EPYC).", "Together these used 13 vCPU-minutes.", "Of these, the runs added for a study of the band edges with spin–orbit coupling (methods run: r²SCAN+SOC) used 5.6 vCPU-minutes.", "A calculation may also rest on runs that weren't added for it."]}}